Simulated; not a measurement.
{"property": "core-level binding energies and their shifts (XPS)", "surface": "bare CoSi₂(111), ending in a Si–Co–Si trilayer", "species": "Ta(NMe2)5 (pentakis(dimethylamido)tantalum), after a reaction on the surface. It is split into C8H24N4Ta (bonded to the surface's Co and Si) and C2H6N (bonded to the surface's Si). Within the adsorbate 1 Ta–N bond opened.", "series": ["Core levels of the products of the adsorption of compounds of Ta on bare CoSi₂(111), ending in a Si–Co–Si trilayer, changing the ligands", "Core levels of the products of the adsorption of Ta(NMe2)5 on bare silicides and aluminides, changing the compound"], "slab": "The slab was cut from the bulk crystal, with 3 Si–Co–Si trilayers. The lowest is held at the bulk's places. Here its cell has 54 Si, 27 Co, Ta, 10 C, 5 N and 30 H in all, on 1.10 nm², which makes 0.91 of the added species per nm².", "definition": "A binding energy is the energy that takes one electron out of that atom's core shell, with the other electrons relaxed and the nuclei held, as in the main line of an X-ray photoelectron spectrum (XPS). It counts from the Fermi level. For a shift from a gas, the clean face's work function is added. A shift is this line less the other, so that a positive one is a higher binding energy. Its initial-state part is the change in the depth of the shell's Kohn–Sham level without a hole, and its final-state part is the rest, which is negative where the hole is better screened. Satellites, multiplets and vibrations are left out.", "method": "Plane-wave PAW DFT in VASP 6.6.1, in r²SCAN, RPBE and PBEsol, all on that one structure, with a cutoff of 450 eV, real-space projectors, Gaussian smearing of 0.15 eV, a shifted 3×3 mesh, and the Coulomb kernel cut off across the vacuum. The PAW files are Si_GW, Co, Ta_pv, C, N_GW and H. Each energy is the difference of two self-consistent total energies, with and without the hole (ΔSCF). The hole is spherical and has no spin, and the rest of the core is frozen. The runs have no spin. The electron goes to the Fermi level. Our own classical correction, for a charge and its mirror image with the calculated dipole, takes out the repulsion of the hole's periodic images. Charges are Bader's, from critic2, and count the hole's own. They're only a rough guide to a shift, since a hole makes its atom's basin swell, and the border between two atoms of one element moves easily. So a species' gain of Bader electrons overstates what the hole draws from the slab, most of all where its atom is bonded to the surface. A bond here is a distance within about 0.4 Å of the sum of two covalent radii.", "scale": "The calculation gives only differences, so each functional is made to match one measured line of each element, which no shift depends on: Ta 4f7/2 at 21.6 eV from the Fermi level in tantalum (as given by the X-Ray Data Booklet); N 1s at 405.52 eV in NH3 gas (as given by Jana and Herbert, 2023); C 1s at 290.84 eV in CH4 gas (as given by Wang and Chong, 2025); Co 2p3/2 at 778.06 eV from the Fermi level in CoTe₂ (as given by Shelke et al., 2025); Si 2p3/2 at 107.1 eV in SiH4 gas (our estimate from the 107.3 eV that Ozaki et al., 2016 give for Si 2p, which we take for the doublet's centre).", "known_errors": "Our lab check was on faces of metals, clean and with atoms or small molecules. r²SCAN missed 19 measured shifts of the substrate's own top atoms by 0.07 eV on average, or 20% of their mean size (RPBE by 0.06 eV and PBEsol by 0.06 eV), and by 0.1 at most, and had the right sign in 15 of the 15 of 0.2 eV or more. It missed 34 binding energies by 0.20 eV on average, or 0.05% (RPBE by 0.26 eV and PBEsol by 0.27 eV), and by 0.7 at most. In a change of those from one species or surface to another it missed by 0.29 eV, or 23% of the changes' mean size. That met our own marks. It had no case like this one, with such a species on this sort of substrate, so these values' errors may be larger. A transition metal's own line in a compound is less sure: r²SCAN missed 6 measured shifts of Ti, Cr, Fe and Co between gases by 0.45 eV on average, or 18% (HSE06 by 0.30 eV). The scale of Ta and Co is set in a metallic crystal, and carries over to other materials less well. On such scales r²SCAN's binding energies of gases were off from measurements by -0.1 to +0.1 eV for Sn, -1.2 to -0.3 eV for Ti, -1.1 to -0.3 eV for Cr, +0.3 to +0.4 eV for Fe and +0.2 to +0.9 eV for Co (at most 0.3%), and no other element was tested. A distance between such a line and another element's has that error too, and shifts between like compounds should be surer. On the molecules by which we chose the PAW files, r²SCAN's shifts differed on average from those of all-electron PySCF, whose whole core relaxes, by 0.19 eV for Ta (6%; 3 molecules; 0.07 eV in the final-state part alone), 0.04 eV for N (1%; 8 molecules; 0.02 eV in the final-state part alone), 0.05 eV for C (1%; 10 molecules; 0.03 eV in the final-state part alone), 0.04 eV for Co (5%; 2 molecules; 0.17 eV in the final-state part alone) and 0.18 eV for Si (7%; 6 molecules; 0.11 eV in the final-state part alone). In tests on Al, Cu or Ru, a line moved by 0.02 eV on average and 0.07 at most with the holes twice as far apart, at the same coverage (6 holes, in PBEsol); by 0.01 eV on average and 0.02 at most with a finer k-mesh (6 holes, in PBEsol); by 0.04 eV on average and 0.14 at most with a cutoff of 600 eV and exact projectors (6 holes, in r²SCAN). At the top of a tall species the holes' distance moved one by 0.11 eV. No thicker slab of a metal was tested. No shift of a surface species from a free molecule was checked against measurements, and such a one also has the error of the face's vacuum level. The lines are for this coverage, and include the field of the species in the other cells. In three PBEsol tests outside metals, a quarter of the coverage moved a line by 0.14 to 0.37 eV, or 14 to 27% of the species' change to the vacuum level. A line also depends on its structure: bonds 0.02 Å shorter moved one molecule's Hf 4f by 0.22 eV.", "substrate": {"about": "Its own lines are of a hole in a supercell of 81 atoms of the bulk crystal, at the slab's calculated lattice. The scales' crystals have lattices of their own, so even a pure metal's line can differ a little from the one that sets its scale.", "binding_energy_eV": {"Co 2p3/2": {"r²SCAN": 778.54, "RPBE": 778.61, "PBEsol": 778.59}, "Si 2p3/2": {"r²SCAN": 99.39, "RPBE": 99.5, "PBEsol": 99.58}}, "clean_face's_work_function_eV": {"r²SCAN": 5.29, "RPBE": 5.06, "PBEsol": 5.2}, "work_function_with_the_species_in_r²SCAN_eV": 3.17}, "lines": [{"line": "Ta 4f7/2", "atom": "Ta1", "which_is": "Ta in C8H24N4Ta, bonded to 4 N, and to Co and Si of the surface", "atoms_like_it_with_itself": 1, "bond_lengths_ang": {"N": [1.97, 2.01, 2.03, 2.45], "surface Co": [2.77], "surface Si": [3.01]}, "height_over_the_clean_face's_outermost_heavy_atom_ang": 2.5, "binding_energy_eV": {"r²SCAN": 24.23, "RPBE": 23.97, "PBEsol": 23.88}, "shifts": [{"from": "free Ta(NMe2)5's Ta bonded to 5 N", "eV": {"r²SCAN": 0.14, "RPBE": 0.02, "PBEsol": 0.18}, "initial-state_part_in_r²SCAN_eV": 2.84, "final-state_part_in_r²SCAN_eV": -2.7}], "in_r²SCAN": {"bader_charge_without_and_with_the_hole_e": [2.24, 1.72], "species'_gain_of_bader_electrons_with_the_hole": 1.18, "correction_for_the_hole's_images_already_included_eV": 0.0}}, {"line": "N 1s", "atom": "N2", "which_is": "N in C2H6N, bonded to 2 C, and to Si of the surface", "atoms_like_it_with_itself": 1, "bond_lengths_ang": {"C": [1.45, 1.45], "surface Si": [1.78]}, "height_over_the_clean_face's_outermost_heavy_atom_ang": 1.8, "binding_energy_eV": {"r²SCAN": 398.01, "RPBE": 398.03, "PBEsol": 398.2}, "shifts": [{"from": "free Ta(NMe2)5's N bonded to 2 C and Ta (the mean of 5 such atoms, at 402.88 eV in r²SCAN, which lie from 402.74 to 403.32)", "eV": {"r²SCAN": 0.42, "RPBE": 0.26, "PBEsol": 0.34}, "initial-state_part_in_r²SCAN_eV": 2.28, "final-state_part_in_r²SCAN_eV": -1.86}], "in_r²SCAN": {"bader_charge_without_and_with_the_hole_e": [-1.51, -1.33], "species'_gain_of_bader_electrons_with_the_hole": 0.5, "correction_for_the_hole's_images_already_included_eV": -0.01}}, {"line": "C 1s", "atom": "C3", "which_is": "C in C2H6N, bonded to 3 H and N", "atoms_like_it_with_itself": 2, "bond_lengths_ang": {"H": [1.09, 1.1, 1.1], "N": [1.45]}, "height_over_the_clean_face's_outermost_heavy_atom_ang": 2.5, "binding_energy_eV": {"r²SCAN": 285.23, "RPBE": 285.24, "PBEsol": 285.24}, "shifts": [{"from": "free Ta(NMe2)5's C bonded to 3 H and N", "eV": {"r²SCAN": -0.15, "RPBE": -0.29, "PBEsol": -0.21}, "initial-state_part_in_r²SCAN_eV": 1.77, "final-state_part_in_r²SCAN_eV": -1.92}], "in_r²SCAN": {"bader_charge_without_and_with_the_hole_e": [0.35, -0.77], "species'_gain_of_bader_electrons_with_the_hole": 0.51, "range_of_the_like_atoms'_initial-state_shifts_from_this_one_eV": [0.0, 0.08], "correction_for_the_hole's_images_already_included_eV": -0.02}}, {"line": "N 1s", "atom": "N4", "which_is": "N in C8H24N4Ta, bonded to 2 C and Ta, and to Si of the surface", "atoms_like_it_with_itself": 1, "bond_lengths_ang": {"C": [1.47, 1.48], "Ta": [2.45], "surface Si": [1.88]}, "height_over_the_clean_face's_outermost_heavy_atom_ang": 2.1, "binding_energy_eV": {"r²SCAN": 398.77, "RPBE": 398.77, "PBEsol": 398.93}, "shifts": [{"from": "free Ta(NMe2)5's N bonded to 2 C and Ta (the mean of 5 such atoms, at 402.88 eV in r²SCAN, which lie from 402.74 to 403.32)", "eV": {"r²SCAN": 1.18, "RPBE": 1.0, "PBEsol": 1.08}, "initial-state_part_in_r²SCAN_eV": 3.1, "final-state_part_in_r²SCAN_eV": -1.92}], "in_r²SCAN": {"bader_charge_without_and_with_the_hole_e": [-1.48, -1.31], "species'_gain_of_bader_electrons_with_the_hole": 0.57, "correction_for_the_hole's_images_already_included_eV": -0.01}}, {"line": "N 1s", "atom": "N5", "which_is": "N in C8H24N4Ta, bonded to 2 C and Ta", "atoms_like_it_with_itself": 3, "bond_lengths_ang": {"C": [1.45, 1.45], "Ta": [2.01]}, "height_over_the_clean_face's_outermost_heavy_atom_ang": 3.1, "binding_energy_eV": {"r²SCAN": 398.0, "RPBE": 398.03, "PBEsol": 398.21}, "shifts": [{"from": "free Ta(NMe2)5's N bonded to 2 C and Ta (the mean of 5 such atoms, at 402.88 eV in r²SCAN, which lie from 402.74 to 403.32)", "eV": {"r²SCAN": 0.41, "RPBE": 0.26, "PBEsol": 0.36}, "initial-state_part_in_r²SCAN_eV": 2.53, "final-state_part_in_r²SCAN_eV": -2.12}], "in_r²SCAN": {"bader_charge_without_and_with_the_hole_e": [-1.25, -1.18], "species'_gain_of_bader_electrons_with_the_hole": 0.73, "range_of_the_like_atoms'_initial-state_shifts_from_this_one_eV": [-0.25, 0.3], "correction_for_the_hole's_images_already_included_eV": -0.03}}, {"line": "C 1s", "atom": "C6", "which_is": "C in C8H24N4Ta, bonded to 3 H and N", "atoms_like_it_with_itself": 8, "bond_lengths_ang": {"H": [1.09, 1.1, 1.1], "N": [1.47]}, "height_over_the_clean_face's_outermost_heavy_atom_ang": 2.5, "binding_energy_eV": {"r²SCAN": 285.35, "RPBE": 285.34, "PBEsol": 285.34}, "shifts": [{"from": "free Ta(NMe2)5's C bonded to 3 H and N", "eV": {"r²SCAN": -0.03, "RPBE": -0.18, "PBEsol": -0.11}, "initial-state_part_in_r²SCAN_eV": 1.94, "final-state_part_in_r²SCAN_eV": -1.97}], "in_r²SCAN": {"bader_charge_without_and_with_the_hole_e": [0.3, -0.82], "species'_gain_of_bader_electrons_with_the_hole": 0.54, "range_of_the_like_atoms'_initial-state_shifts_from_this_one_eV": [-0.15, 0.35], "correction_for_the_hole's_images_already_included_eV": -0.02}}, {"line": "Co 2p3/2", "atom": "Co7", "which_is": "surface Co bonded to 7 Si, and to Ta of the species", "atoms_like_it_with_itself": 1, "bond_lengths_ang": {"Si": "2.24 to 2.60", "species Ta": [2.77]}, "height_over_the_clean_face's_outermost_heavy_atom_ang": -0.2, "binding_energy_eV": {"r²SCAN": 778.53, "RPBE": 778.56, "PBEsol": 778.55}, "shifts": [{"from": "the substrate's own line", "eV": {"r²SCAN": -0.01, "RPBE": -0.04, "PBEsol": -0.04}, "initial-state_part_in_r²SCAN_eV": 0.12, "final-state_part_in_r²SCAN_eV": -0.13}], "in_r²SCAN": {"bader_charge_without_and_with_the_hole_e": [-1.12, -0.84], "correction_for_the_hole's_images_already_included_eV": 0.0}}, {"line": "Si 2p3/2", "atom": "Si8", "which_is": "surface Si bonded to 3 Co and Si, and to N of the species", "atoms_like_it_with_itself": 2, "bond_lengths_ang": {"Co": [2.27, 2.28, 2.39], "Si": [2.55], "species N": [1.88]}, "height_over_the_clean_face's_outermost_heavy_atom_ang": 0.3, "binding_energy_eV": {"r²SCAN": 99.46, "RPBE": 99.55, "PBEsol": 99.63}, "shifts": [{"from": "the substrate's own line", "eV": {"r²SCAN": 0.07, "RPBE": 0.05, "PBEsol": 0.05}, "initial-state_part_in_r²SCAN_eV": 0.05, "final-state_part_in_r²SCAN_eV": 0.02}], "in_r²SCAN": {"bader_charge_without_and_with_the_hole_e": [0.95, 0.11], "range_of_the_like_atoms'_initial-state_shifts_from_this_one_eV": [0.0, 0.16], "correction_for_the_hole's_images_already_included_eV": 0.0}}, {"line": "Si 2p3/2", "atom": "Si9", "which_is": "surface Si bonded to 3 Co and 2 Si, and to Ta of the species", "atoms_like_it_with_itself": 1, "bond_lengths_ang": {"Co": [2.24, 2.25, 2.27], "Si": [2.5, 2.6], "species Ta": [3.01]}, "height_over_the_clean_face's_outermost_heavy_atom_ang": 0.1, "binding_energy_eV": {"r²SCAN": 98.71, "RPBE": 98.85, "PBEsol": 98.99}, "shifts": [{"from": "the substrate's own line", "eV": {"r²SCAN": -0.67, "RPBE": -0.64, "PBEsol": -0.59}, "initial-state_part_in_r²SCAN_eV": -0.44, "final-state_part_in_r²SCAN_eV": -0.23}], "in_r²SCAN": {"bader_charge_without_and_with_the_hole_e": [0.38, -0.49], "correction_for_the_hole's_images_already_included_eV": 0.0}}], "agreement_of_the_functionals": {"shifts_whose_sign_they_agree_on": 5, "shifts_whose_sign_they_disagree_on": 0, "other_shifts_within_0.1_eV_of_zero_in_one_or_more": 4, "their_mean_span": "0.12 eV, or 35% of the shifts' mean size"}, "clean_face's_top_atoms'_binding_energies_in_r²SCAN_eV": ["Si bonded to 3 Co and 3 Si, 0.0 Å deep: 98.54", "Co bonded to 7 Si, 0.7 Å deep: 778.24", "Si bonded to 4 Co and 3 Si, 1.4 Å deep: 99.23", "Si bonded to 4 Co, 2.9 Å deep: 99.33"], "structure": {"about": "In Å, with z along the outward normal. The atoms with lines are numbered, and the rest of the species and the slab's nearest atoms follow.", "cell_ang": [[11.259, 0.0, 0.0], [-5.629, 9.75, 0.0], [0.0, 0.0, 24.0]], "atoms": ["Ta1 0.00 0.00 0.00", "N2 0.15 3.81 -0.65", "C3 1.41 4.15 0.00", "N4 2.41 -0.29 -0.37", "N5 -1.84 0.48 0.64", "C6 3.26 -1.42 0.03", "Co7 0.10 0.81 -2.65", "Si8 2.04 -0.29 -2.21", "Si9 -1.84 -0.27 -2.36", "C 1.58 0.38 2.63", "N 0.70 0.96 1.64", "C -0.05 2.03 2.28", "H 1.00 -0.04 3.47", "H 2.19 -0.42 2.22", "H 2.26 1.13 3.05", "H -0.62 2.59 1.55", "H 0.64 2.73 2.77", "H -0.73 1.65 3.05", "C -1.49 -2.64 0.38", "N -0.26 -1.87 0.56", "C 0.66 -2.69 1.33", "H -1.29 -3.55 -0.21", "H -2.25 -2.08 -0.15", "H -1.87 -2.96 1.36", "H 1.55 -2.15 1.61", "H 0.95 -3.58 0.75", "H 0.17 -3.05 2.25", "C -0.90 4.63 -0.06", "H -1.88 4.36 -0.45", "H -0.73 5.70 -0.27", "H -0.91 4.51 1.03", "H 1.57 5.24 0.00", "H 2.26 3.72 -0.54", "H 1.43 3.80 1.03", "C 3.13 0.94 0.02", "H 3.47 -1.38 1.11", "H 4.22 -1.37 -0.49", "H 2.79 -2.37 -0.22", "H 2.59 1.82 -0.32", "H 3.24 1.00 1.10", "H 4.13 0.95 -0.43", "C -2.60 1.63 0.23", "C -2.49 -0.13 1.79", "H -2.11 2.15 -0.59", "H -3.60 1.34 -0.12", "H -2.72 2.34 1.06", "H -2.77 0.63 2.53", "H -3.42 -0.63 1.48", "H -1.85 -0.86 2.28", "Si 0.08 3.18 -2.31", "Co -1.78 -2.36 -3.17", "Si 1.87 1.84 -3.60", "Co -3.65 0.89 -3.11", "Co 1.99 -2.35 -3.18", "Si -1.69 1.84 -3.70", "Si 0.10 -1.21 -3.88", "Co 3.86 0.90 -3.21", "Si 0.13 0.99 -5.24", "Si -3.65 -1.24 -3.96", "Si 3.86 -1.25 -3.93", "Si 3.85 -3.50 -2.74", "Si 0.13 -3.42 -2.57", "Si -3.66 3.11 -2.66", "Si 3.89 3.11 -2.70", "Si -5.50 -0.21 -2.55", "Si -3.65 -3.49 -2.67", "Co 1.97 4.07 -3.47", "Co -1.75 4.07 -3.47", "Co 5.73 -2.38 -3.21"]}, "run_times": ["the ground state of a slab in VASP, in PBEsol and then RPBE and then r²SCAN (127 atoms): 1,315 s on 16 vCPUs (AMD EPYC).", "a core hole of a slab in VASP, in PBEsol and then RPBE and then r²SCAN, 9 runs (127 atoms): 1,291 to 2,609 s each on 16 vCPUs (AMD EPYC, Intel Xeon)."]}